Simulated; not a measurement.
{"formula": "Lu2WO6", "space_group": "P2_12_12_1", "property": "point defect", "of": {"defect": "Lu on W's site"}, "method": {"name": "DD-RSH-CAM supercell at one k-point, with the atoms held where r²SCAN left them after a search in PBEsol, and corrected for its size", "program": "VASP 6.6.1, with our DFT code for the band gap and the permittivities, and pydefect 0.10.1 for the correction"}, "notes": ["Charges from +3 to −3 were calculated, in a supercell of 72 atoms whose images lie 10.3 Å apart. There, at one mean-value k-point, away from Γ, VASP relaxed 30 defect structures with PBEsol, and then, with r²SCAN, the best at each charge that the defect held. A relaxation stops, often at its first step in the second functional, once it is predicted to gain under 4 meV more in the first or 8 meV in the second, and that gain is counted. One that runs out of steps may have up to 50 meV left. The size correction (after Kumagai and Oba) uses a static permittivity of 17.1 to 19.3 by axis.", "Only the nearest neighbours are listed, so longer bonds may be left out.", "The remaining notes are on the crystal's structure and ground state.", "In a wide-gap oxide of Ti, V, Nb, Ta, Mo or W, the gap in r²SCAN is typically 0 to 15% below the measured edge of absorption, by our tests.", "With spin–orbit coupling a gap in r²SCAN is usually too narrow, so it needn't be nearer the real one than the gap without."], "caution": "Some of these results are doubtful; see the notes after them.", "structure": {"cell": {"a": 5.135, "b": 8.94, "c": 9.753}, "sites": [["Lu", "4a", 0.0147, 0.1038, 0.4674], ["Lu", "4a", 0.04, 0.2194, 0.8736], ["W", "4a", 0.0376, 0.4948, 0.3448], ["O", "4a", 0.09, 0.8421, 0.032], ["O", "4a", 0.1778, 0.6381, 0.8182], ["O", "4a", 0.1776, 0.9543, 0.302], ["O", "4a", 0.1975, 0.6412, 0.2345], ["O", "4a", 0.2345, 0.1155, 0.0699], ["O", "4a", 0.2468, 0.5896, 0.4955]], "relaxed_in": "r²SCAN", "starting_structure": "a calculated one from the Alexandria database"}, "values": {"host_band_gap_eV": 6.15, "stable_charges": null, "transition_levels": [{"charges": "0/-1", "above_valence_band_eV": null, "below_conduction_band_eV": null}, {"charges": "-1/-2", "above_valence_band_eV": null, "below_conduction_band_eV": null}, {"charges": "-2/-3", "above_valence_band_eV": null, "below_conduction_band_eV": null}]}, "ground_state": {"method": "r²SCAN", "program": "our DFT code", "energy_above_hull_meV_per_atom": 25, "magnetic_order": "none"}, "notes_on_the_results": {"notes": ["VASP then ran DD-RSH-CAM on three of the defect's structures and on the perfect cell, with the atoms held. Those are the states that were stable in r²SCAN or might become so, and the hybrid hasn't tested any other charge. The valence-band top is the perfect cell's highest level, moved by r²SCAN's step from its k-point to the true top, and the gap of 6.2 eV is DD-RSH-CAM's by our DFT code. These values leave out spin–orbit coupling, which narrows the ground state's gap by 0.15 eV. DD-RSH-CAM's share of exact exchange falls from 100% at short range to 22% at long range, which is the inverse of the crystal's electronic permittivity, and is half way between at 0.3 Å. Where a band edge is made of d levels whose shell isn't full, DD-RSH-CAM's gap can be far too wide: by 1 to 3 eV in the monoxides from MnO to NiO (Liu et al., 2020, J. Phys.: Condens. Matter 32, 015502). In our tests it is 0.7 eV too wide in TiO₂, whose shell is empty, and in LiCoO₂, whose cobalt has no moment, it is 6.5 eV where HSE06 gives 4.2.", "The study in r²SCAN has these doubts. At a charge of −2 the hole settles on Lu, whose 4f levels r²SCAN puts too high, so that charge's energy and levels aren't settled. Whether a charge more positive than −2 is stable isn't known, since that turns on an energy that this method can't give. The hybrid ran only on its structures, so a level beside a charge of −2 isn't settled here either.", "As the Fermi level rises through the gap, the defect's charge seems to go from 0 to −1, then −2, then −3. (0/−1) isn't settled: at a charge of 0, a further hole may well be held like the one before it, but this method can't show by how much. (−1/−2) isn't settled: at a charge of −1, a further hole may well be held like the one before it, but this method can't show by how much. (−2/−3) isn't settled, and came out 2.81 eV above the valence-band top and 3.34 eV below the conduction-band bottom. It isn't known whether the defect can turn positive.", "Counting from the valence-band top, the study from r²SCAN's energies, in HSE06's gap of 5.0 eV, has (0/−1) not settled; (−1/−2) not settled; (−2/−3) at 2.46 eV. That puts (−2/−3) 2.51 eV below HSE06's conduction-band bottom. That study's energy at a charge of −2 isn't plain r²SCAN's, whose self-interaction tends to spread a carrier. The trapped hole's energy is taken from its orbital, as calculated in the same structure without that carrier. Not all of that study's levels are settled.", "At a charge of −3, it has 6 O at 2.08 to 2.23 Å, where W had 6 O at 1.84 to 2.01 Å. At a charge of −2, with one unpaired electron and 70% of the atoms' spin on one O, it has 6 O at 2.07 to 2.21 Å, where W had 6 O at 1.84 to 2.01 Å.", "At a charge of −2, DD-RSH-CAM leaves a force of 2.6 eV/Å, net of any in the perfect cell, on an atom, so that state might gain up to some tenths of an eV by relaxing. With self-interaction taken out, the study in r²SCAN traps a hole 2.46 eV from the valence-band top, at a charge of −2. Methods can differ by half an eV or more on such a carrier, even on one structure.", "At a charge of +3 at least one starting structure didn't settle, or rearranged the whole cell, and is left out.", "The remaining notes are on the crystal's structure and ground state.", "The crystal lies 25 meV per atom above another structure of this formula, a measured one (COD 7712111) in space group P2/c.", "The ground state's band edges weren't searched for again with spin–orbit coupling, so its gap with that may be too wide."], "on_the_method": {"known_error": "This sort of defect wasn't checked systematically, but donors' levels deeper than 0.1 eV were 0.4 eV from measured ones on average, and anion vacancies' 0.2 eV."}}, "run_times": {"this_property": ["Our DFT code, r²SCAN DFPT permittivity and Born charges with their ground state (36 atoms, 24 k-points, further k-points of its own for the field's response): 66 s on 16 vCPUs (Intel Xeon).", "Our DFT code, RPA@r²SCAN dielectric matrix at one q-point with its ground state (36 atoms, 2 k-points, 1,868 empty bands, 150 eV screening cutoff): 56 s on 16 vCPUs (AMD EPYC).", "Our DFT code, DD-RSH-CAM single point (36 atoms, 18 k-points): 3.6 min on 16 vCPUs (AMD EPYC).", "Our DFT code, DD-RSH-CAM's screened stand-in single point with band energies (36 atoms, 18 k-points, bands at 3 k-points): 12 min on 16 vCPUs (Intel Xeon).", "Our DFT code, r²SCAN single point (36 atoms, 24 k-points): 34 s on 4 vCPUs (AMD EPYC).", "Our DFT code, HSE06 single point with band energies (36 atoms, 18 k-points, bands at 3 k-points): 5.7 min on 16 vCPUs (AMD EPYC).", "Our DFT code, r²SCAN single point with band energies (36 atoms, 54 k-points, bands at 4 k-points): 16 s on 16 vCPUs (AMD EPYC).", "Our DFT code, r²SCAN DFPT Γ-point phonons, permittivity and Born charges with their ground state (36 atoms, 24 k-points, further k-points of its own for the field's response): 3.0 min on 16 vCPUs (AMD EPYC).", "pydefect, finite-size charge corrections, 45 runs: 1 to 4 s each on 4 vCPUs, summing to 1.8 min.", "Its runs, timed or not, include those on the perfect crystal, and the semilocal search for the defect's structures."]}}